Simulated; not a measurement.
{"formula": "Ag2AuInBr6", "space_group": "R3", "property": "effective masses", "method": {"name": "r²SCAN+rVV10 without spin–orbit coupling or phonons, as the bare bands' conductivity masses, averaged over each edge's carriers at 300 K", "program": "The DFT code and BoltzTraP2 26.3.1", "known_error": "In our tests against HSE06 with spin–orbit coupling, r²SCAN's mean masses were 8% off for the electrons of 12 semiconductors and 13% off for the holes of nine, which were mostly too light."}, "notes": ["A carrier's mass is the harmonic mean over directions.", "The distance to the next band is the least at one k-point, among the states within 0.1 eV of the edge.", "Spin–orbit coupling on its heavy atoms can change the masses markedly.", "Spin–orbit coupling splits a degenerate valence top, and can make the holes' density-of-states mass lighter.", "Coordinates of k are in the reciprocal axes of the conventional cell.", "The remaining notes are on the crystal's structure and ground state.", "r²SCAN+rVV10 puts Cu's and Ag's filled d levels too high, so such a compound's gap is typically 1 to 2 eV too narrow, and can close."], "values": {"electron_mass_mₑ": 0.28, "electron_masses_by_direction_mₑ": {"in the ab plane": 0.26, "along c": 0.36}, "electron_density_of_states_mass_mₑ": 0.28, "effective_density_of_conduction_states_at_300_K_per_cm3": 3.7e+18, "conduction_bottom_at": "Γ", "distance_to_the_next_conduction_band_eV": 1.59, "hole_mass_mₑ": 1.2, "hole_masses_by_direction_mₑ": {"in the ab plane": 0.85, "along c": 9.1}, "hole_density_of_states_mass_mₑ": 3.3, "effective_density_of_valence_states_at_300_K_per_cm3": 1.5e+20, "valence_top_at": "zone-boundary point k = (0, 0, 1.5)", "distance_to_the_next_valence_band_eV": 0.0}, "structure": {"cell": {"a": 7.12, "c": 18.513}, "sites": [["Ag", "3a", 0, 0, 0], ["Ag", "3a", 0, 0, 0.4165], ["Au", "3a", 0, 0, 0.1557], ["In", "3a", 0, 0, 0.7397], ["Br", "9b", 0.0381, 0.6804, 0.4968], ["Br", "9b", 0.0403, 0.3417, 0.3247]], "relaxed_in": "r²SCAN+rVV10", "starting_structure": "a calculated one from the Alexandria database"}, "ground_state": {"method": "r²SCAN+rVV10", "program": "dft", "energy_above_hull_meV_per_atom": 53, "magnetic_order": "none"}, "notes_on_the_results": {"notes": ["Two bands meet at the valence top, to within 5 meV."]}, "run_times": {"this_property": ["r²SCAN+rVV10 single point with band energies (10 atoms, 50 k-points, bands at 40 k-points): 22 s on 4 vCPUs (Intel Xeon).", "r²SCAN+rVV10 single point with band energies, 5 runs (10 atoms, 50 k-points): from 6 s (bands at 185 k-points) to 41 s (bands at 320 k-points) on 16 vCPUs, summing to 79 s.", "BoltzTraP2, band interpolation and Boltzmann transport (10 atoms, 3 bands, 687 irreducible k-points): 20 s on 4 vCPUs (AMD EPYC).", "Together these used 24 vCPU-minutes."]}}